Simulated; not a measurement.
{"formula": "K3Np2PuSe6", "space_group": "C2/m", "property": "magnetic ground state among collinear orders", "method": {"name": "r²SCAN+rVV10", "program": "dft", "known_error": "On compounds of Ce, Yb and the actinides in our tests, it told rightly whether a magnet has a net moment or is an antiferromagnet in 29 of 41, and gave moments to 30 of 43 that have no magnetic order."}, "notes": ["The moments are spins alone, and a site's is that within a sphere whose radius is about 0.4 of its atom's shortest bond.", "A label such as Se1 counts that element's sites, in the structure's order.", "The values with spin–orbit coupling rest on a further run, with no atom moved and the spins started along c. All the others leave it out. A small change in an actinide's spin doesn't show that the coupling matters little.", "A partly filled 5f shell has several states in r²SCAN, and a calculation can end in one that is up to 0.1 eV per atom above the lowest, with another gap and another ranking of the magnetic orders.", "The moments on neptunium and plutonium are the spins alone, without the orbital moment, which opposes the spin and is usually as large or larger. The real moments on neptunium and plutonium, and their order, may be quite different, or they may vanish. With five 5f electrons plutonium's real moment is about 1 μB at most, and with six it is zero, so a larger spin here doesn't mean a larger real moment.", "r²SCAN puts the filled 5f levels of neptunium and plutonium too high and the empty ones too low, so the real gap may be much wider than r²SCAN's."], "values": {"magnetic_order": "ferromagnetic", "kind_of_order_is_decided_in_this_method": null, "net_moment_μB_per_formula_unit": 13.0, "magnetisation_T": 0.42, "site_moments_μB": {"Np": 3.74, "Pu": 4.88, "Se1": -0.05, "Se2": -0.05}, "with_spin_orbit": {"sizes_of_spin_moments_μB": {"Np": 3.59, "Pu": 4.71}, "net_spin_moment_μB_per_formula_unit": 12.61}, "without_it_on_the_same_k_points": {"sizes_of_spin_moments_μB": {"Np": 3.74, "Pu": 4.88}, "net_spin_moment_μB_per_formula_unit": 13.0}, "list_of_orders": null}, "structure": {"cell": {"a": 7.442, "b": 12.918, "c": 7.936, "beta": 108.19}, "sites": [["K", "2a", 0, 0, 0], ["K", "4g", 0, 0.3337, 0], ["Np", "4h", 0, 0.167, 0.5], ["Pu", "2d", 0, 0.5, 0.5], ["Se", "4i", 0.239, 0, 0.712], ["Se", "8j", 0.2367, 0.3332, 0.7116]], "relaxed_in": "r²SCAN+rVV10", "starting_structure": "a calculated one from the Alexandria database"}, "ground_state": {"method": "r²SCAN+rVV10", "program": "dft", "energy_above_hull_meV_per_atom": 0}, "notes_on_the_results": {"notes": ["A run with spin–orbit coupling can settle in several states, so it was started both afresh and from the saved density of a run without the coupling. The two ended 4 meV per Np or Pu atom apart, which is too close to rank. The values with the coupling are those of the fresh start, and the start from the density had a gap of 0.42 eV. These starts can't rule out a still lower state. Each run that read the density was on the DFT code, and its time includes a repeat of the run that saved it.", "This is the lowest state found from 16 collinear starts. With the two compared states relaxed and with the full k-points, the best other state lies 3.7 meV per Np or Pu atom higher.", "The runs that ranked the magnetic orders may have filled the f orbitals differently, so the energies of the first, rougher runs aren't listed. Another order may be as low or lower, so the one that is given isn't established."]}}